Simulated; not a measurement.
{"formula": "USnO", "space_group": "P4/nmm", "property": "a calculation that gave no result", "of": {"calculation": "a calculation of field gradients", "settings": {"element": "O", "spin_orbit": false}}, "method": {"name": "a calculation of field gradients, for the crystal as relaxed in r²SCAN", "program": "dft"}, "notes": ["The remaining notes are on the crystal's structure and ground state.", "A partly filled 5f shell has several states in r²SCAN, and a calculation can end in one that is up to 0.1 eV per atom above the lowest, with another gap and another ranking of the magnetic orders. In our tests, r²SCAN's volumes for metals with moments on uranium ran from 4% too small to 7% too large.", "DFT can miss strong correlation in the 5f bands of uranium, so the real states at the Fermi level may be quite different.", "Without a U, r²SCAN can turn an insulating oxide or halide with moments into a metal.", "r²SCAN can give a metal moments that are too large, or that the real one lacks, and can choose the wrong order."], "caution": "The crystal's structure or ground state is in some doubt; see the notes after the results.", "structure": {"origin_choice": 2, "cell": {"a": 3.994, "c": 7.888}, "sites": [["U", "2c", 0.25, 0.25, 0.1544], ["Sn", "2c", 0.25, 0.25, 0.5777], ["O", "2a", 0.75, 0.25, 0]], "relaxed_in": "r²SCAN", "starting_structure": "a calculated one from the Alexandria database"}, "ground_state": {"method": "r²SCAN", "program": "dft", "energy_above_hull_meV_per_atom": 31, "magnetic_order": "ferromagnetic", "kind_of_order_is_decided_in_this_method": false}, "notes_on_the_results": {"notes": ["It was stopped before it finished.", "The remaining notes are on the crystal's structure and ground state.", "The ground state's moments on uranium are the spins alone, without the orbital moments that spin–orbit coupling brings. The real moments on uranium, and their order, may be quite different, and in many such metals they vanish.", "The magnetic order is undecided, since an order that lay near or below parallel spins in rougher runs has no final run on this structure.", "A distortion to a lower symmetry shifts atoms by up to 0.03 Å, which is averaged out in the structure that is given.", "Spin–orbit coupling takes the ground state's density of states at the Fermi level from 0.51 to 0.63 per eV per atom."]}, "run_times": {"this_calculation": ["r²SCAN single point with electric field gradients, with its SCF unconverged, 4 runs (24 atoms, spin-polarised): from 21 min (240 k-points) to 52 min (384 k-points) on 16 vCPUs, summing to 2.3 h.", "r²SCAN single point with electric field gradients, out of memory (24 atoms, 384 k-points, spin-polarised): 2 s on 32 vCPUs (AMD EPYC).", "Together these used 36 vCPU-hours."]}}